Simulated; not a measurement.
{"formula": "Ho3PON4", "space_group": "I4/mcm", "property": "phonon spectrum", "method": {"name": "harmonic phonons by finite displacements in r²SCAN", "program": "Our DFT code for the forces and phonopy 4.13 for the interpolation, with our own scripts for the force constants and sums", "known_error": "In our tests of r²SCAN, 11 of 136 crystals with a measured structure had an imaginary mode, and in 7 crystals whose lowest mode was at 20i to 73i cm⁻¹, VASP's lay within 9 cm⁻¹ of it."}, "notes": ["The force constants are from frozen waves at 4 distinct wavevectors, on a superlattice that is at least 12 Å across.", "The LO–TO splitting is from Born charges and ε∞ found by perturbation theory in our DFT code with r²SCAN.", "The optical frequencies at Γ are without the shift of the longitudinal modes.", "The zone's boundary is listed only where a wave doubles the cell.", "The dispersion's lines are in the reciprocal axes of the conventional cell, and run from Γ up to the wave that doubles the primitive cell. A point with * is interpolated, which is least sure for the lowest branches, and can make a real mode imaginary. At ζ = 0 the longitudinal modes have their shift for that direction.", "A negative frequency is an imaginary one.", "Wavevectors q are in the reciprocal axes of the conventional cell.", "Our tests of these vibrations against measurement had no crystal with a partly filled 4f shell in the core.", "The remaining notes are on the crystal's structure and ground state.", "Ho is calculated as trivalent, with its 4f electrons held in the core, so their moment and levels are left out. Its PAW file is pslibrary's, regenerated with an added f projector that was set by agreement with VASP.", "The gap in r²SCAN is usually too narrow, but the 4f levels that are left out, above all Pr's and Tb's, can really lie inside a wide gap, and make the real one narrower still."], "caution": "Some of these results are doubtful; see the notes after them.", "values": {"has_imaginary_modes": true, "most_imaginary_frequency_cm-1": -123, "most_imaginary_at": "q = (0, 0, 1)", "highest_frequency_cm-1": 1057, "optical_frequencies_at_gamma_cm-1": [-35, 60, 80, 80, 100, 100, 116, 132, 136, 136, 159, 176, 176, 179, 195, 206, 211, 221, 221, 259, 266, 266, 284, 284, 296, 304, 346, 356, 356, 398, 434, 434, 467, 486, 486, 497, 578, 578, 593, 593, 597, 615, 645, 871, 871, 931, 931, 947, 951, 952, 965], "highest_longitudinal_frequency_at_gamma_cm-1": 1057, "frequencies_at_zone_boundary_cm-1": {"q = (0, 0, 1)": [-123, 81, 86, 86, 92, 92, 100, 100, 107, 114, 131, 133, 133, 149, 164, 175, 175, 202, 224, 224, 226, 229, 254, 254, 283, 283, 333, 338, 362, 362, 375, 377, 379, 427, 427, 468, 510, 512, 512, 554, 554, 596, 596, 596, 615, 640, 880, 880, 935, 935, 939, 957, 967, 1056], "q = (1/2, 1/2, 0)": [-43, 74, 80, 84, 84, 86, 117, 118, 122, 126, 128, 129, 140, 163, 177, 180, 181, 182, 183, 197, 206, 222, 242, 258, 311, 321, 322, 334, 346, 347, 350, 373, 379, 385, 456, 465, 484, 494, 513, 551, 565, 572, 617, 623, 624, 654, 876, 878, 934, 943, 951, 954, 954, 1004], "q = (1/2, 0, 1/2)": [56, 56, 83, 83, 86, 86, 111, 111, 115, 115, 133, 133, 144, 144, 155, 155, 188, 188, 204, 204, 234, 234, 273, 273, 291, 291, 305, 305, 321, 321, 385, 385, 415, 415, 471, 471, 481, 481, 527, 527, 579, 579, 615, 615, 634, 634, 877, 877, 930, 930, 963, 963, 985, 985]}, "dispersion_cm-1": {"(ζ, 0, 0)": {"ζ = 0": [-35, 0, 0, 0, 60, 80, 80, 100, 106, 116, 132, 136, 136, 159, 176, 176, 179, 195, 206, 211, 221, 259, 266, 266, 284, 284, 296, 304, 346, 346, 356, 356, 398, 434, 457, 467, 486, 497, 507, 578, 593, 593, 597, 615, 621, 645, 871, 871, 931, 947, 951, 952, 965, 998], "ζ = 1/2*": [-49, 77, 80, 81, 83, 96, 96, 113, 118, 125, 133, 139, 139, 148, 155, 155, 169, 197, 206, 214, 227, 237, 269, 270, 287, 288, 298, 310, 331, 336, 376, 391, 402, 423, 464, 473, 484, 485, 512, 553, 570, 580, 608, 618, 622, 643, 874, 880, 936, 946, 947, 951, 976, 1000], "ζ = 1": [-123, 81, 86, 86, 92, 92, 100, 100, 107, 114, 131, 133, 133, 149, 164, 175, 175, 202, 224, 224, 226, 229, 254, 254, 283, 283, 333, 338, 362, 362, 375, 377, 379, 427, 427, 468, 510, 512, 512, 554, 554, 596, 596, 596, 615, 640, 880, 880, 935, 935, 939, 957, 967, 1056]}, "(ζ, ζ, 0)": {"ζ = 0": [-35, 0, 0, 0, 60, 80, 80, 100, 106, 116, 132, 136, 136, 159, 176, 176, 179, 195, 206, 211, 221, 259, 266, 266, 284, 284, 296, 304, 346, 346, 356, 356, 398, 434, 457, 467, 486, 497, 507, 578, 593, 593, 597, 615, 621, 645, 871, 871, 931, 947, 951, 952, 965, 998], "ζ = 1/4*": [-33, 55, 73, 74, 81, 91, 95, 100, 115, 124, 125, 130, 142, 161, 161, 175, 180, 183, 204, 217, 219, 231, 264, 267, 295, 296, 298, 316, 337, 346, 348, 361, 387, 451, 455, 472, 476, 493, 505, 572, 572, 575, 611, 618, 622, 655, 874, 875, 933, 946, 949, 952, 960, 1002], "ζ = 1/2": [-43, 74, 80, 84, 84, 86, 117, 118, 122, 126, 128, 129, 140, 163, 177, 180, 181, 182, 183, 197, 206, 222, 242, 258, 311, 321, 322, 334, 346, 347, 350, 373, 379, 385, 456, 465, 484, 494, 513, 551, 565, 572, 617, 623, 624, 654, 876, 878, 934, 943, 951, 954, 954, 1004]}, "(0, 0, ζ)": {"ζ = 0": [0, 0, 0, 60, 80, 80, 92, 100, 100, 116, 132, 136, 136, 159, 176, 176, 179, 195, 206, 211, 221, 221, 266, 266, 284, 284, 295, 296, 346, 356, 356, 398, 415, 434, 434, 467, 486, 486, 497, 578, 578, 593, 593, 597, 645, 652, 871, 871, 931, 931, 947, 951, 965, 1057], "ζ = 1/2*": [49, 58, 58, 86, 86, 87, 92, 101, 101, 114, 117, 131, 135, 135, 161, 175, 175, 204, 212, 216, 230, 230, 255, 255, 279, 279, 312, 340, 342, 362, 362, 387, 399, 431, 431, 485, 487, 496, 496, 569, 569, 594, 594, 597, 632, 646, 874, 874, 934, 934, 945, 954, 964, 1056], "ζ = 1": [-123, 81, 86, 86, 92, 92, 100, 100, 107, 114, 131, 133, 133, 149, 164, 175, 175, 202, 224, 224, 226, 229, 254, 254, 283, 283, 333, 338, 362, 362, 375, 377, 379, 427, 427, 468, 510, 512, 512, 554, 554, 596, 596, 596, 615, 640, 880, 880, 935, 935, 939, 957, 967, 1056]}}, "density_of_states": {"bin_width_cm-1": 100, "percent_of_modes": [11, 22, 14, 13, 9, 8, 7, 0, 4, 10, 1], "percent_imaginary": 1.0}, "mean_frequency_cm-1": null, "zero_point_energy_meV_per_atom": null, "vibrational_entropy_J_per_K_mol_atoms": null, "isochoric_heat_capacity_J_per_K_mol_atoms": null}, "structure": {"cell": {"a": 6.302, "c": 10.531}, "sites": [["Ho", "4a", 0, 0, 0.25], ["Ho", "8h", 0.1747, 0.6747, 0], ["P", "4b", 0, 0.5, 0.25], ["O", "4c", 0, 0, 0], ["N", "16l", 0.142, 0.642, 0.3495]], "relaxed_in": "r²SCAN", "starting_structure": "a calculated one from the Open Quantum Materials Database"}, "ground_state": {"method": "r²SCAN", "program": "our DFT code", "energy_above_hull_meV_per_atom": 0, "magnetic_order_without_4f_moments": "none"}, "notes_on_the_results": {"notes": ["There are imaginary modes at 3 of the 4 wavevectors that were calculated. The lowest calculated mode is 123i cm⁻¹ at the zone-boundary point q = (0, 0, 1). It has 51% of its kinetic energy on O, 37% on N and 12% on Ho. O moves furthest. So the crystal would distort at 0 K, unless zero-point motion prevents it. Heat can make such a structure stable, which harmonic phonons can't show.", "The sums over the modes don't count as values, since they need every mode to be real. With every imaginary mode, which is 1.0% of all, taken as a real one of the same size, the sums over the zone give a mean frequency of 391 cm⁻¹, a zero-point energy of 72.7 meV per atom, and at 298 K an entropy of 20.9 and a heat capacity of 18.3 J/(K·mol of atoms). The lowest gap in the spectrum runs from 656 to 871 cm⁻¹."]}, "run_times": {"this_property": ["Our DFT code, r²SCAN single point (18 atoms, 128 k-points): 16 s on 4 vCPUs (AMD EPYC).", "Our DFT code, r²SCAN single point, 41 runs: from 12 s (18 atoms, 128 k-points) to 39 s (36 atoms, 64 k-points) on 16 vCPUs (AMD EPYC), summing to 17 min.", "Our DFT code, r²SCAN DFPT permittivity and Born charges with their ground state (18 atoms, 75 k-points, 144-point k-mesh for the field's response in a reduced basis): 2.4 min on 16 vCPUs (AMD EPYC).", "phonopy, phonon spectrum and thermal properties from given force constants (18 atoms): 4 s on 4 vCPUs (AMD EPYC).", "phonopy, phonon density of states from given force constants (18 atoms): 3 s on 4 vCPUs (AMD EPYC).", "phonopy, phonon dispersion from given force constants (18 atoms): 1 s on 4 vCPUs (AMD EPYC).", "Together these used 5.2 vCPU-hours."]}}